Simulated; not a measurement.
{"formula": "CdGa2SnAs4", "space_group": "I-42m", "property": "barrier to an ion's migration", "of": {"ion": "Cd", "charge": 2, "mechanism": "vacancy", "path": "the easiest"}, "method": {"name": "HSE06 in a supercell, on paths from nudged elastic bands in the learned potential PET-MAD", "program": "The DFT code, with UPET 0.3.1 and ASE 3.30 for the paths", "known_error": ""}, "notes": ["The barrier is the least energy, above the lowest form of one isolated vacancy, at which the hops that were found join into an endless path. The energy to make the vacancy, its binding to other defects, and zero-point motion are left out.", "The potential's own figures and the size corrections come from structures that the learned potential PET-MAD relaxed and DFT didn't. The potential was trained on r²SCAN, and has no notion of charge.", "Each energy has its own size correction, for the strain between the defect and its periodic copies, which the potential finds in a cell of 320 atoms. By a sum over point charges, the charge's interaction with its copies makes the barrier too high by about 2.2 eV divided by the static permittivity, which wasn't calculated.", "HSE06 samples the supercell's whole zone with a mesh of 4 k-points.", "The search follows a limited number of forms and hops, and can miss a lower path.", "Fixed settings of the search for hops, unless a run says otherwise: BFGS relaxes the defect's forms to 0.015 eV/Å or for 150 steps, whichever comes first. Each hop is first relaxed halfway along, in up to 5 of the roomiest ways past the atoms in between. Only hops that may bear on a barrier, and a few more, get a band, by one of those ways. Another way gets one only if its middle lies below that band's top, so a lower way can be missed. A band starts with 5 to 9 images between its ends, and has springs of 1 eV/Å² and the improved tangent. FIRE moves it to 0.3 eV/Å or for 25 steps, and then, with its top image climbing and looser limits for the others, to 0.04 eV/Å or for 80 steps. A band that passes a resting place is split there. A top image that hasn't settled is then moved on its own, by BFGS. A hop is given up if its ends relax to other places, if over 0.12 eV/Å is left on its top image, or if an atom jumps over 2.2 Å between images. In a larger cell BFGS relaxes each form and saddle to 0.01 eV/Å or for 110 steps, with a saddle kept from moving along its unstable mode, or along its band if none is found. It counts as lost there if its fastest atom's distance to one of its 4 nearest neighbours changes by over 0.3 Å. Any band still running 120 minutes into the search is stopped, and so is any relaxation at 180 minutes.", "Fixed settings of the denser bands in PET-MAD: up to 12 hops that still have no saddle, and may decide the easiest path or the barrier that was asked for, get such bands from two starts, and keep the lower. Those have 7 to 35 images between their ends, whatever number the run has set, and springs of 5 eV/Å². FIRE moves them whole for up to 250 steps, and only then do their top images climb, by BFGS. They are given up 220 minutes into the search, and in this potential the search's other two limits on time are 180 minutes longer than usual.", "Fixed settings of DFT's correction of a hop: it takes up to 10 quasi-Newton steps, which start from the potential's force constants and move no atom over 0.2 Å. They end once the next is predicted to change the energy by under 0.02 eV, or 0.06 after the last that is allowed, and that change is added. A saddle whose first forces reach 0.15 eV/Å (rms) is also tested by a step off it, if any step is left. HSE06 takes its own such steps after the semilocal functional's, from that one's geometry and force constants wherever it has settled the cell.", "The values leave out spin–orbit coupling.", "The remaining notes are on the crystal's structure and ground state.", "The ground state's two gaps alone don't show whether spin–orbit coupling has inverted the bands.", "With spin–orbit coupling a gap in r²SCAN+rVV10 is usually too narrow, unless the bands are inverted, so it needn't be nearer the real one than the gap without."], "caution": "The crystal's structure or ground state is in some doubt; see the notes after the results.", "structure": {"cell": {"a": 5.852, "c": 11.732}, "sites": [["Cd", "2a", 0, 0, 0], ["Ga", "4d", 0, 0.5, 0.25], ["Sn", "2b", 0, 0, 0.5], ["As", "8i", 0.2502, 0.2502, 0.1346]], "relaxed_in": "r²SCAN+rVV10", "starting_structure": "a calculated one from the Alexandria database"}, "values": {"barrier_eV": 2.89, "path_crosses_the_crystal": "in the ab plane", "hops_calculated_in_DFT": [{"between": "two Cd sites", "length_Å": 5.85, "direction": "along a", "saddle_above_the_lowest_form_eV": 2.89}, {"between": "two Cd sites", "length_Å": 7.18, "direction": "along ⟨111⟩", "saddle_above_the_lowest_form_eV": 3.41}], "neighbours_of_the_moving_ion": {"at_the_limiting_saddle": "4 As at 2.63 Å, 2 Ga at 3.01 Å and 2 Sn at 3.09 Å", "nearest_other_atom_there": "As at 4.57 Å", "nearest_As_there_had_they_not_moved": "2.60 Å", "nearest_As_when_it_is_on_its_lattice_site": "4 at 2.60 Å"}, "size_correction_in_the_barrier_eV": -0.14, "by_the_learned_potential_alone": {"barrier_eV": 2.89, "energies_along_the_limiting_hop_without_size_correction_eV": [0.0, 0.26, 1.01, 2.06, 2.77, 3.02, 2.8, 2.12, 1.08, 0.3, 0.0], "limiting_hop_bows_by_Å": 0.0}}, "ground_state": {"method": "r²SCAN+rVV10", "program": "dft", "energy_above_hull_meV_per_atom": 24, "magnetic_order": "none"}, "notes_on_the_results": {"notes": ["The supercell has 64 atoms and repeats every 11.7 Å, with the crystal's lattice held. The vacancy is made by removing Cd²⁺, against a uniform background charge, so no polaron goes with it. The lattice is r²SCAN+rVV10's, and HSE06's own could give another barrier. Nothing is added to HSE06 for the dispersion forces that the ground state's method has. The potential has no notion of charge, so its own energies may be those of another charge.", "For comparison, r²SCAN+rVV10 by the DFT code puts the limiting saddle 2.74 eV above the same form of the vacancy, with the same correction for the cell's size, where HSE06 has 2.89. r²SCAN+rVV10's forces were already small for the vacancy, which it left as the potential had relaxed it.", "On the vacancy as the potential had relaxed it, HSE06 found forces of 0.10 eV/Å (rms), and took 1 step, which moved atoms by up to 0.03 Å. On the saddle as r²SCAN+rVV10 had relaxed it, HSE06 found forces of 0.06 eV/Å (rms), for which the change from relaxing, under 0.02 eV, was only estimated.", "Of 3 candidate hops, the potential has a finished band for each. With no correction for the cell's size, it has the limiting hop's top at 3.02 eV. The lowest hop that this calculation left to the potential is one of 8.28 Å along ⟨110⟩, with its top at 3.46 eV by a path that bows 3.1 Å.", "HSE06's barrier was sought only for the easiest path. In the semilocal functional, the easiest path takes 2.74 eV, and joining hops into one network in all three directions takes 3.22 eV, by a calculation that rests partly on structures which only the potential relaxed.", "In the supercell the potential has 3.02 eV for the saddle that limits its own easiest path, and on the same structures, with no atom moved, a second potential, PET-OMat, has 2.67 eV.", "The remaining notes are on the crystal's structure and ground state.", "In r²SCAN+rVV10, a gap as narrow as this crystal's is often half the real one, or less."]}, "run_times": {"this_property": ["HSE06 single point (8 atoms, 75 k-points): 26 s on 16 vCPUs (Intel Xeon).", "HSE06 single point, 4 runs (63 atoms, 4 k-points, charged cell): 97 s to 1.8 min each on 32 vCPUs (Intel Xeon), summing to 6.9 min.", "The learned potential PET-MAD, relaxations and nudged elastic bands for a vacancy's hops, then single points of the smaller cell in PET-OMat (63 atoms, at least 3 paths, minima and saddles relaxed again with 319 atoms): 11 min on 16 vCPUs (AMD EPYC).", "The learned potential PET-MAD, finite-difference Hessian to precondition DFT's steps, 3 runs (63 atoms): 38 to 56 s each on 4 vCPUs, summing to 2.5 min.", "r²SCAN+rVV10 single point (63 atoms, 4 k-points, charged cell): 79 s on 4 vCPUs (Intel Xeon).", "r²SCAN+rVV10 single point, 4 runs (63 atoms, 4 k-points, charged cell): 12 to 32 s each on 16 vCPUs, summing to 86 s.", "Together these used 7.3 vCPU-hours."]}}